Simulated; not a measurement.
{"formula": "RhIrGe2", "space_group": "P2_1/m", "property": "plasma frequency and Fermi velocity", "method": {"name": "r²SCAN", "program": "The DFT code and BoltzTraP2 26.3.1", "known_error": "In our tests on 28 metals, its plasma frequencies missed the measured ones by 13% in the median and were mostly too high, most of all in the magnets Fe and FeSn, at 1.7 and 2.6 times the measured."}, "notes": ["BoltzTraP2 interpolated the bands from 1220 irreducible k-points. The sums over the Fermi surface are at 300 K, without spin–orbit coupling. The plasma frequency is Drude's, unscreened. All electrons are taken to have one mean free path λ, which isn't calculated. Correlations that make electrons heavier are left out."], "values": {"plasma_frequency_eV": 4.61, "rms_fermi_velocity_1e5_m_per_s": 5.15, "resistivity_times_mean_free_path_1e-16_ohm_m2": 12.6, "lowest_plasma_frequency_eV": 2.89, "highest_plasma_frequency_eV": 6.26, "resistivity_times_mean_free_path_along_best_axis_1e-16_ohm_m2": 7.52, "resistivity_times_mean_free_path_along_worst_axis_1e-16_ohm_m2": 25.9}, "structure": {"cell": {"a": 5.612, "b": 3.472, "c": 6.322, "beta": 90.07}, "sites": [["Rh", "2e", 0.004, 0.25, 0.2928], ["Ir", "2e", 0.504, 0.25, 0.2066], ["Ge", "2e", 0.1949, 0.25, 0.9256], ["Ge", "2e", 0.6916, 0.25, 0.5723]], "relaxed_in": "r²SCAN", "starting_structure": "a calculated one from the Open Quantum Materials Database"}, "ground_state": {"method": "r²SCAN", "program": "dft", "energy_above_hull_meV_per_atom": 0, "magnetic_order": "none"}, "notes_on_the_results": {"notes": ["The plasma frequency is 6.26 eV along b, 4.03 at 2° from the normal to the ab plane and 2.89 at 2° from a, with a root mean square of 4.61. On their own k-mesh, these sums have 0.47 states per eV and atom at the Fermi level.", "The resistivity times λ is 7.52 × 10⁻¹⁶ Ω m² along b, 15.1 at 2° from the normal to the ab plane and 25.9 at 2° from a, with a harmonic mean of 12.6."]}, "run_times": {"this_property": ["r²SCAN single point with band energies, 5 runs (8 atoms, 360 k-points): from 10 s (bands at 171 k-points) to 24 s (bands at 1,220 k-points) on 16 vCPUs (AMD EPYC), summing to 76 s.", "BoltzTraP2, band interpolation and Boltzmann transport, 3 runs (8 atoms, 4 bands): from 5 s (171 irreducible k-points) to 10 s (1,220 irreducible k-points) on 4 vCPUs (AMD EPYC), summing to 20 s.", "Together these used 22 vCPU-minutes."]}}